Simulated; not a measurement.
{"material": "amorphous Ta₀.₈Mg₀.₂O₁.₃₄N₀.₅₇ on GaN", "family": "amorphous insulators on GaN and silicon carbide", "design": {"channel": "GaN", "host": "Ta", "guest": "Mg", "share": 0.2, "nitrogen": 0.3}, "what": "one cell of amorphous Ta₀.₈Mg₀.₂O₁.₃₄N₀.₅₇", "formula": "Mg7Ta28N20O47", "method": "Quenched from the melt with the learned potential PET-MAD, which also gave the vibrations, and relaxed with its cell in r²SCAN (our DFT code). The gap with vibrations is from one snapshot, so its difference from the gap at rest is noisy. A gap is at Γ. It passes over one filled level for every 20 anions, and up to as many empty ones that are spread over fewer than ten atoms. The optical permittivity is from r²SCAN in VASP.", "check_against_measurements": {"summary": "Barriers for holes were compared with 18 photoemission values from three groups, mostly of simple oxides on GaN. A change of insulator within one group's values was 0.63 eV off, against 1.03 eV for predicting no change, but among the metal oxides alone it was hardly better than predicting no change. Barriers for electrons failed the same check (1.6 eV off, no better than no change), and oxynitrides, the interface's own dipole and the other properties are unchecked.", "properties": {"barrier for holes": {"bar": "missed, with an error in a change of 0.63 eV, where 0.5 was allowed and predicting no change gives 1.03", "least_change_taken_as_resolved": "0.65 eV"}}, "failed": {"barrier for electrons": "an error in a change of 1.63 eV, against a bar of 0.50 and 1.60 for predicting no change"}}, "known_limit": "Against 12 measured cases on GaN and SiC, ten of this method's conduction edges were within about 0.8 eV, as often high as low. MgO's was about 3 eV too low, and that of an oxide of Al and Ti 1.5 eV too high. So a change in the barrier for electrons between insulators was no better than predicting none.", "caveats": ["By our own rule, a cell is partly crystallised if its cations' strongest Bragg peak is over half a perfect crystal's. Glassy ones have 0.15 to 0.4 of it, and some lie between.", "The hybrid's gaps of these glasses can miss those of real films by about 2 eV either way. Silica's is 9.9 eV against a measured 8.9 (Afanas'ev and Stesmans, 2000), and MgO's barriers on GaN are 2.3 eV for holes and 0.1 for electrons, against a measured 1.2 and 2.8 (Supardan and colleagues, 2019)."], "quench_ps": 14.1, "partly_crystallised": false, "density_g_cm3": 7.16, "optical_permittivity_zz": 4.935, "gap_ev": {"r2scan": 3.007, "hse06": 3.816, "dielectric_dependent_pbe0": 4.2, "dielectric_dependent_pbe0_with_vibrations": 3.938}, "cations": {"Mg": {"anions_around": 5.143, "median_bond_angstrom": 2.047}, "Ta": {"anions_around": 5.429, "median_bond_angstrom": 1.98}}, "largest_force_left_ev_angstrom": 0.047, "structure_from_learned_potential": {"lattice_angstrom": [[11.36, 0.0, 0.0], [0.0, 11.36, 0.0], [0.0, 0.0, 11.36]], "sites_fractional": [["N", 0.4644, 0.0461, 0.7017], ["Ta", 0.2899, 0.2634, 0.3093], ["Ta", 0.4486, 0.912, 0.6155], ["O", 0.3753, 0.6145, 0.7058], ["Mg", 0.9787, 0.7737, 0.9356], ["O", 0.3373, 0.2487, 0.7957], ["O", 0.4421, 0.1822, 0.3581], ["Mg", 0.5205, 0.2591, 0.0829], ["O", 0.9134, 0.1588, 0.8018], ["O", 0.2313, 0.036, 0.7954], ["Ta", 0.812, 0.2008, 0.4324], ["O", 0.0691, 0.9227, 0.8906], ["O", 0.5525, 0.4501, 0.6857], ["O", 0.9845, 0.2174, 0.4704], ["Ta", 0.2131, 0.5867, 0.6936], ["Ta", 0.3932, 0.48, 0.1806], ["O", 0.9035, 0.7832, 0.0877], ["N", 0.4497, 0.9025, 0.2385], ["Ta", 0.4831, 0.9003, 0.0603], ["N", 0.5379, 0.4726, 0.0888], ["O", 0.6626, 0.2922, 0.1808], ["Ta", 0.4929, 0.7651, 0.3403], ["N", 0.0546, 0.7759, 0.479], ["O", 0.7483, 0.974, 0.7912], ["N", 0.7211, 0.6198, 0.6541], ["O", 0.4625, 0.6392, 0.2366], ["O", 0.5059, 0.1897, 0.9281], ["O", 0.3696, 0.3049, 0.157], ["O", 0.1375, 0.2177, 0.9295], ["O", 0.5118, 0.938, 0.4598], ["Ta", 0.1461, 0.9027, 0.7279], ["Ta", 0.5702, 0.6438, 0.0409], ["Ta", 0.1903, 0.7199, 0.3879], ["N", 0.8626, 0.4423, 0.257], ["O", 0.5569, 0.0838, 0.1504], ["O", 0.9694, 0.582, 0.9109], ["O", 0.1174, 0.7115, 0.0333], ["Ta", 0.0493, 0.1338, 0.2632], ["N", 0.7169, 0.6241, 0.1315], ["Ta", 0.55, 0.6202, 0.715], ["O", 0.6869, 0.2297, 0.7599], ["O", 0.2751, 0.5351, 0.0868], ["N", 0.0842, 0.6088, 0.305], ["O", 0.236, 0.1035, 0.2846], ["O", 0.7571, 0.1553, 0.004], ["Ta", 0.1522, 0.0521, 0.972], ["Mg", 0.6526, 0.0977, 0.8756], ["O", 0.283, 0.8894, 0.6238], ["O", 0.0936, 0.2316, 0.6883], ["Ta", 0.7667, 0.794, 0.1756], ["Ta", 0.6947, 0.3637, 0.6713], ["O", 0.5286, 0.9676, 0.907], ["Ta", 0.7456, 0.1304, 0.1691], ["Ta", 0.7364, 0.4456, 0.1433], ["N", 0.0054, 0.946, 0.6481], ["Ta", 0.3997, 0.0887, 0.8533], ["O", 0.8486, 0.6144, 0.4436], ["O", 0.1793, 0.8313, 0.2622], ["Ta", 0.5322, 0.0552, 0.322], ["Ta", 0.722, 0.7009, 0.5048], ["N", 0.992, 0.5898, 0.6702], ["N", 0.6858, 0.1091, 0.3532], ["N", 0.1903, 0.4815, 0.8529], ["N", 0.5976, 0.6344, 0.8727], ["Ta", 0.1243, 0.5532, 0.994], ["Ta", 0.1927, 0.315, 0.8011], ["O", 0.1562, 0.7382, 0.7622], ["O", 0.668, 0.7707, 0.3295], ["Mg", 0.2631, 0.962, 0.1962], ["O", 0.8193, 0.0808, 0.5527], ["Ta", 0.0247, 0.448, 0.2637], ["Mg", 0.8263, 0.2786, 0.8944], ["O", 0.5421, 0.8028, 0.7032], ["Mg", 0.6732, 0.8274, 0.8459], ["Ta", 0.8658, 0.5945, 0.7776], ["Ta", 0.0082, 0.5975, 0.5054], ["N", 0.121, 0.2974, 0.2764], ["N", 0.6346, 0.8224, 0.0591], ["N", 0.0776, 0.048, 0.1206], ["O", 0.0521, 0.4491, 0.0963], ["Ta", 0.9408, 0.8924, 0.4558], ["O", 0.0361, 0.4361, 0.4598], ["N", 0.7407, 0.3255, 0.5156], ["Ta", 0.1126, 0.2993, 0.5382], ["N", 0.8846, 0.1871, 0.2564], ["N", 0.1895, 0.6111, 0.5309], ["O", 0.1979, 0.4135, 0.644], ["O", 0.7682, 0.9669, 0.1731], ["Mg", 0.039, 0.7591, 0.189], ["O", 0.3511, 0.7586, 0.4254], ["O", 0.4222, 0.7521, 0.0273], ["O", 0.8054, 0.4043, 0.0078], ["O", 0.2507, 0.2416, 0.4803], ["O", 0.7931, 0.8459, 0.5392], ["O", 0.0227, 0.0146, 0.3817], ["O", 0.8177, 0.4239, 0.7711], ["Ta", 0.8719, 0.0399, 0.7061], ["O", 0.5536, 0.6825, 0.4952], ["O", 0.3382, 0.4329, 0.3334], ["N", 0.3148, 0.0119, 0.0131], ["O", 0.8924, 0.8232, 0.3124], ["O", 0.8364, 0.75, 0.8298]]}, "structure_after_r2scan": {"lattice_angstrom": [[11.427, 0.001, -0.226], [0.001, 11.294, -0.02], [-0.226, -0.02, 11.27]], "sites_fractional": [["N", 0.4564, 0.0453, 0.7013], ["Ta", 0.2978, 0.2623, 0.3195], ["Ta", 0.4408, 0.9103, 0.6114], ["O", 0.379, 0.6114, 0.7059], ["Mg", 0.975, 0.7736, 0.939], ["O", 0.331, 0.2495, 0.7954], ["O", 0.4506, 0.1808, 0.3613], ["Mg", 0.5155, 0.2573, 0.0845], ["O", 0.9164, 0.1535, 0.8065], ["O", 0.2265, 0.0378, 0.7967], ["Ta", 0.8176, 0.2027, 0.428], ["O", 0.068, 0.9199, 0.8921], ["O", 0.55, 0.4488, 0.6698], ["O", 0.9897, 0.2131, 0.4635], ["Ta", 0.2188, 0.5852, 0.701], ["Ta", 0.3929, 0.4786, 0.1839], ["O", 0.9023, 0.7815, 0.0918], ["N", 0.451, 0.9004, 0.2375], ["Ta", 0.4797, 0.8978, 0.0585], ["N", 0.5339, 0.4795, 0.0921], ["O", 0.6642, 0.2919, 0.1762], ["Ta", 0.4876, 0.7659, 0.3483], ["N", 0.0564, 0.7778, 0.476], ["O", 0.7399, 0.9774, 0.7869], ["N", 0.7231, 0.6078, 0.6469], ["O", 0.4432, 0.637, 0.2563], ["O", 0.5037, 0.194, 0.9256], ["O", 0.3708, 0.3024, 0.1628], ["O", 0.1348, 0.2188, 0.9296], ["O", 0.5162, 0.9405, 0.4618], ["Ta", 0.1451, 0.8996, 0.7314], ["Ta", 0.5692, 0.6441, 0.0284], ["Ta", 0.1939, 0.7205, 0.3939], ["N", 0.8662, 0.4433, 0.2548], ["O", 0.5579, 0.0827, 0.1504], ["O", 0.9671, 0.5829, 0.9132], ["O", 0.1167, 0.7115, 0.0364], ["Ta", 0.0502, 0.1331, 0.2674], ["N", 0.7149, 0.6246, 0.1313], ["Ta", 0.5523, 0.6179, 0.6997], ["O", 0.6903, 0.2386, 0.7529], ["O", 0.2746, 0.5332, 0.0867], ["N", 0.0889, 0.6098, 0.302], ["O", 0.2366, 0.1033, 0.2925], ["O", 0.7544, 0.1545, 0.9966], ["Ta", 0.1499, 0.0528, 0.9727], ["Mg", 0.6442, 0.1053, 0.8616], ["O", 0.2755, 0.8909, 0.6267], ["O", 0.0905, 0.2319, 0.6787], ["Ta", 0.7672, 0.7902, 0.1766], ["Ta", 0.699, 0.3738, 0.6618], ["O", 0.5231, 0.9706, 0.9089], ["Ta", 0.7441, 0.1273, 0.1605], ["Ta", 0.7363, 0.4459, 0.141], ["N", 0.0006, 0.9404, 0.6496], ["Ta", 0.3951, 0.0896, 0.8532], ["O", 0.8512, 0.6142, 0.44], ["O", 0.184, 0.8323, 0.2667], ["Ta", 0.5386, 0.053, 0.3231], ["Ta", 0.7269, 0.7017, 0.4979], ["N", 0.9923, 0.5954, 0.6717], ["N", 0.693, 0.1047, 0.3517], ["N", 0.1842, 0.4822, 0.8528], ["N", 0.6014, 0.6328, 0.8633], ["Ta", 0.1218, 0.552, 0.9961], ["Ta", 0.1863, 0.3126, 0.7992], ["O", 0.1652, 0.7358, 0.7696], ["O", 0.6609, 0.7634, 0.3329], ["Mg", 0.2649, 0.9643, 0.1994], ["O", 0.825, 0.085, 0.553], ["Ta", 0.0285, 0.4482, 0.2648], ["Mg", 0.8248, 0.2794, 0.8886], ["O", 0.5368, 0.8049, 0.7033], ["Mg", 0.6701, 0.8289, 0.8449], ["Ta", 0.8652, 0.5962, 0.7738], ["Ta", 0.0108, 0.601, 0.5084], ["N", 0.1248, 0.2976, 0.2906], ["N", 0.632, 0.8206, 0.0552], ["N", 0.0805, 0.0501, 0.1215], ["O", 0.0545, 0.4434, 0.097], ["Ta", 0.9429, 0.8957, 0.4631], ["O", 0.0355, 0.4386, 0.4581], ["N", 0.7468, 0.3288, 0.5091], ["Ta", 0.1194, 0.3008, 0.5291], ["N", 0.8862, 0.1834, 0.2511], ["N", 0.1902, 0.6127, 0.5349], ["O", 0.1972, 0.4144, 0.6442], ["O", 0.7683, 0.9649, 0.1655], ["Mg", 0.0453, 0.7597, 0.1884], ["O", 0.3535, 0.7733, 0.4424], ["O", 0.4222, 0.7456, 0.0218], ["O", 0.7978, 0.4061, 0.0032], ["O", 0.2647, 0.2449, 0.4899], ["O", 0.7952, 0.8431, 0.547], ["O", 0.0263, 0.0094, 0.3822], ["O", 0.8278, 0.4234, 0.7677], ["Ta", 0.8685, 0.0363, 0.7087], ["O", 0.5553, 0.6816, 0.5047], ["O", 0.3407, 0.4316, 0.339], ["N", 0.3148, 0.0114, 0.0153], ["O", 0.8777, 0.8259, 0.3205], ["O", 0.8334, 0.7525, 0.8276]]}, "run_times": ["r²SCAN and HSE06 on the channel's crystal in our DFT code (4 atoms): 11 s on 16 vCPUs (Intel Xeon).", "melt, quench and vibrations of the glass with PET-MAD, 6 runs (102 atoms): 1,471 to 2,422 s each on 4 vCPUs (AMD EPYC, Intel Xeon).", "r²SCAN relaxation of the glass in our DFT code, 6 runs (102 atoms): 153 to 672 s each on 16 vCPUs (AMD EPYC, Intel Xeon).", "levels of the glass in our DFT code, once with HSE06 and twice with dielectric-dependent PBE0, 6 runs (102 atoms): 241 to 508 s each on 16 vCPUs (AMD EPYC, Intel Xeon).", "melt and quench of the insulator on the channel with PET-MAD, 10 runs (286 atoms): 893 to 1,789 s each on 16 vCPUs (AMD EPYC, Intel Xeon).", "r²SCAN relaxation of the stack in our DFT code, 10 runs (376 atoms): 402 to 567 s each on 16 vCPUs (AMD EPYC, Intel Xeon)."]}